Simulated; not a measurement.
{"formula": "CaMg14Bi", "space_group": "Amm2", "property": "orbital make-up of the electronic states", "method": {"name": "r²SCAN, with Löwdin's projections of the states", "program": "our DFT code", "known_error": "In our tests on 61 crystals, our DFT code and VASP agreed within 0.05 eV on a centre and 1 point on a share nine times in ten, but another choice of orbitals often changes a share by 10 to 60% of itself, and typically moves a centre by 0.1 eV, or by 0.3 for an early metal's d and 0.7 for a metal's p."}, "notes": ["Our DFT code projects the states on free atoms' orbitals, made orthogonal by Löwdin's method, and our own script averages over energy, so counts and shares are approximate.", "A shell's centre is the mean energy of the middle 80% of its filled states, over all its element's atoms, and its marks are the means around their 10% and 90% points. Its count includes its share of the bonds, so a formally empty shell has one too.", "Energies are from the Fermi level, and states are counted down to −17 eV. A shell may have gaps between its marks, so its centre is a mean and needn't be a level. Weight in a distant band can pull a mark far out, and the centre too.", "Densities of states are of both spins, and are converged to about 5%, except beside narrow peaks and in dips. Those at the Fermi level are averaged over about 0.1 eV, so beside a steep edge they take in its tail.", "The empty d shell of Ca is projected on for the shares, and not for the counts.", "The d shell of Ca is wide enough to take in part of the neighbours' states, so its weight at the Fermi level can be too high.", "These states are calculated without spin–orbit coupling, which would split Bi 6p."], "caution": "Some of these results are doubtful; see the notes after them.", "values": {"filled_shells": {"Bi 6s": {"electrons_per_atom": 1.9, "centre_eV": -11.42, "lower_mark_eV": -11.6, "upper_mark_eV": -7.2}, "Bi 6p": {"electrons_per_atom": 4.7, "centre_eV": -3.1, "lower_mark_eV": -5.1, "upper_mark_eV": -1.0}}, "states_at_the_fermi_level_per_eV_per_atom": 0.38, "mean_states_per_eV_per_atom_in_ranges_from_the_fermi_level": {"−1.5 to 0 eV": 0.4, "−0.3 to 0 eV": 0.4, "0 to 0.3 eV": 0.35, "0 to 1.5 eV": 0.45}, "shares_at_the_fermi_level_percent": {"Ca 3d": 11, "Bi 6p": 5, "the rest": 84}, "states_at_the_fermi_level_per_eV_per_atom_of_its_element": {"Ca 3d": 0.66, "Bi 6s": 0.011, "Bi 6p": 0.29}}, "structure": {"cell": {"a": 10.539, "b": 6.358, "c": 11.412}, "sites": [["Ca", "2a", 0, 0, 0], ["Mg", "2b", 0.5, 0, 0.0014], ["Mg", "2b", 0.5, 0, 0.5038], ["Mg", "4c", 0.2479, 0, 0.6672], ["Mg", "4c", 0.2579, 0, 0.1666], ["Mg", "4d", 0, 0.2455, 0.2497], ["Mg", "4e", 0.5, 0.2477, 0.7501], ["Mg", "8f", 0.2622, 0.2493, 0.9122], ["Bi", "2a", 0, 0, 0.4938]], "relaxed_in": "r²SCAN", "starting_structure": "a calculated one from the Alexandria database"}, "ground_state": {"method": "r²SCAN", "program": "our DFT code", "energy_above_hull_meV_per_atom": 99, "magnetic_order": "none"}, "notes_on_the_results": {"notes": ["Within 1.5 eV of the Fermi level the density of states, per eV and atom and averaged over about 0.1 eV, is highest (0.51) at +1.35 eV. Within 1.5 eV of the Fermi level it is lowest (0.34) at +0.15 eV.", "The rest of the states lies in shells that aren't named, such as most elements' outer s, or in no orbital, as between the atoms. At the Fermi level it is so large that the named shells are a poor description. Most metals' empty p shells aren't projected on, so their neighbours' counts and shares take in part of that weight.", "The remaining notes are on the crystal's structure and ground state.", "Learned potentials relaxed some other structures of this formula and put them higher, and DFT didn't calculate them, so one may still be lower."]}, "run_times": {"this_property": ["Our DFT code, r²SCAN single point with density of states, 2 runs (16 atoms, 196 k-points, 1,008-point k-mesh for the density of states): 2.1 to 2.6 min each on 16 vCPUs (Intel Xeon).", "Of these, the runs added for the analysis of the shells (methods run: r²SCAN) used 42 vCPU-minutes.", "Of these, the runs added for the analysis of the Fermi level (methods run: r²SCAN) used 33 vCPU-minutes.", "A calculation may also rest on runs that weren't added for it."]}}